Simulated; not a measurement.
{"series": "Core levels after a step on hydroxylated hexagonal La₂O₃(0001), with 10.0 OH per nm²: first a precursor of Zr binds at O–H and loses NMe₂ as HNMe₂; and in this step H₂O replaces the grafted group's NMe₂ with OH, releasing HNMe₂", "what_changes": "the rest of the precursor", "about": "These values are gathered from the members' own records, and the series may have further members that aren't given here. A pair of members is compared in the methods that have both. The methods disagree on it if two put it in opposite orders, each by more than any stated margin, and it's otherwise too close to tell if one is within that margin. Signs are counted likewise. A percentage is null where the mean size is within the margin. Agreement between methods doesn't show that they're right.", "quantities": [{"quantity": "Zr 3d5/2 binding energy from the clean face's vacuum level, in eV", "methods_and_checks": ["Plane-wave PAW DFT in VASP 6.6.1, as the difference of total energies with and without a core hole, corrected on a surface for the hole's periodic images. Each functional takes the same structure, which r²SCAN+rVV10 in our DFT code relaxed, mostly from a learned potential's proposal. Each element's binding energies are tied to one measured line, so the functionals' agreement on their size shows little, and it's their changes between members that test them. The runs have a frozen core, and on our test molecules r²SCAN's 2p shifts of Al, Si, P and S were on average 6 to 7% larger than all-electron PySCF's, by up to 0.6 eV, and some metals' were off by as large a share or more. A small shift whose initial- and final-state parts nearly cancel can be off by a larger one. A member with unlike atoms of an element gives the sort that its note names. Unless the quantity names an element, that atom can be of another element from one member to the next, as the one that binds comes first. Outside metals each face has its own zero, its vacuum level, so a change of binding energy between faces includes that of their potentials, and spectra wouldn't show it as it stands. Members can differ in their site and coverage, and their own records have the known errors."], "members": [{"member": "Zr(NMe₂)₄", "note": "3d5/2 of Zr in C4H13N2OZr, bonded to 2 N and O, and to 3 O of the surface; its own record has a doubt; its sort is unchecked against measurements. Its energy was slow to settle, as La₂O₃'s is without a hole too.", "r²SCAN": 184.17, "HSE06": 184.17, "PBEsol": 183.84}, {"member": "ZrCp(NMe₂)₃", "note": "3d5/2 of Zr in C7H12NOZr, bonded to O, N and 5 C, and to 3 O of the surface; its own record has a doubt; its sort is unchecked against measurements. Its energy was slow to settle, as La₂O₃'s is without a hole too.", "r²SCAN": 184.7, "HSE06": 184.64, "PBEsol": 184.38}], "agreement": {"margin": 0.1, "all methods": {"on_each_member's_sign": {"agree": 2, "disagree": 0}, "on_each_pair's_order": {"agree": 1, "disagree": 0}}, "HSE06 against r²SCAN": {"on_each_member's_sign": {"agree": 2, "disagree": 0}, "on_each_pair's_order": {"agree": 1, "disagree": 0}, "mean_difference": -0.03, "mean_absolute_difference_as_percent_of_the_mean_size": 0.0, "mean_absolute_difference_in_changes_between_members_as_percent_of_their_mean_size": 11.3}, "PBEsol against r²SCAN": {"on_each_member's_sign": {"agree": 2, "disagree": 0}, "on_each_pair's_order": {"agree": 1, "disagree": 0}, "mean_difference": -0.325, "mean_absolute_difference_as_percent_of_the_mean_size": 0.2, "mean_absolute_difference_in_changes_between_members_as_percent_of_their_mean_size": 1.9}}}, {"quantity": "O 1s binding energy from the clean face's vacuum level, in eV", "methods_and_checks": ["Plane-wave PAW DFT in VASP 6.6.1, as the difference of total energies with and without a core hole, corrected on a surface for the hole's periodic images. Each functional takes the same structure, which r²SCAN+rVV10 in our DFT code relaxed, mostly from a learned potential's proposal. Each element's binding energies are tied to one measured line, so the functionals' agreement on their size shows little, and it's their changes between members that test them. The runs have a frozen core, and on our test molecules r²SCAN's 2p shifts of Al, Si, P and S were on average 6 to 7% larger than all-electron PySCF's, by up to 0.6 eV, and some metals' were off by as large a share or more. A small shift whose initial- and final-state parts nearly cancel can be off by a larger one. A member with unlike atoms of an element gives the sort that its note names. Unless the quantity names an element, that atom can be of another element from one member to the next, as the one that binds comes first. Outside metals each face has its own zero, its vacuum level, so a change of binding energy between faces includes that of their potentials, and spectra wouldn't show it as it stands. Members can differ in their site and coverage, and their own records have the known errors."], "members": [{"member": "Zr(NMe₂)₄", "note": "1s of O in C4H13N2OZr, bonded to H and Zr; its own record has a doubt; its sort is unchecked against measurements. Its energy was slow to settle, as La₂O₃'s is without a hole too.", "r²SCAN": 534.29, "HSE06": 534.25, "PBEsol": 534.33}, {"member": "ZrCp(NMe₂)₃", "note": "1s of O in C7H12NOZr, bonded to H and Zr; its own record has a doubt; its sort is unchecked against measurements. Its energy was slow to settle, as La₂O₃'s is without a hole too.", "r²SCAN": 534.57, "HSE06": 534.5, "PBEsol": 534.62}], "agreement": {"margin": 0.1, "all methods": {"on_each_member's_sign": {"agree": 2, "disagree": 0}, "on_each_pair's_order": {"agree": 1, "disagree": 0}}, "HSE06 against r²SCAN": {"on_each_member's_sign": {"agree": 2, "disagree": 0}, "on_each_pair's_order": {"agree": 1, "disagree": 0}, "mean_difference": -0.055, "mean_absolute_difference_as_percent_of_the_mean_size": 0.0, "mean_absolute_difference_in_changes_between_members_as_percent_of_their_mean_size": 10.7}, "PBEsol against r²SCAN": {"on_each_member's_sign": {"agree": 2, "disagree": 0}, "on_each_pair's_order": {"agree": 1, "disagree": 0}, "mean_difference": 0.045, "mean_absolute_difference_as_percent_of_the_mean_size": 0.0, "mean_absolute_difference_in_changes_between_members_as_percent_of_their_mean_size": 3.6}}}, {"quantity": "N 1s binding energy from the clean face's vacuum level, in eV", "methods_and_checks": ["Plane-wave PAW DFT in VASP 6.6.1, as the difference of total energies with and without a core hole, corrected on a surface for the hole's periodic images. Each functional takes the same structure, which r²SCAN+rVV10 in our DFT code relaxed, mostly from a learned potential's proposal. Each element's binding energies are tied to one measured line, so the functionals' agreement on their size shows little, and it's their changes between members that test them. The runs have a frozen core, and on our test molecules r²SCAN's 2p shifts of Al, Si, P and S were on average 6 to 7% larger than all-electron PySCF's, by up to 0.6 eV, and some metals' were off by as large a share or more. A small shift whose initial- and final-state parts nearly cancel can be off by a larger one. A member with unlike atoms of an element gives the sort that its note names. Unless the quantity names an element, that atom can be of another element from one member to the next, as the one that binds comes first. Outside metals each face has its own zero, its vacuum level, so a change of binding energy between faces includes that of their potentials, and spectra wouldn't show it as it stands. Members can differ in their site and coverage, and their own records have the known errors."], "members": [{"member": "Zr(NMe₂)₄", "note": "1s of N in C4H13N2OZr, bonded to 2 C and Zr; its own record has a doubt; its sort is unchecked against measurements. Its energy was slow to settle, as La₂O₃'s is without a hole too.", "r²SCAN": 400.88, "HSE06": 400.92, "PBEsol": 401.03}, {"member": "ZrCp(NMe₂)₃", "note": "1s of N in C7H12NOZr, bonded to 2 C and Zr; its own record has a doubt; its sort is unchecked against measurements. Its energy was slow to settle, as La₂O₃'s is without a hole too.", "r²SCAN": 400.91, "HSE06": 400.93, "PBEsol": 401.07}], "agreement": {"margin": 0.1, "all methods": {"on_each_member's_sign": {"agree": 2, "disagree": 0}, "on_each_pair's_order": {"agree": 0, "disagree": 0, "too_close_to_tell": 1}}, "HSE06 against r²SCAN": {"on_each_member's_sign": {"agree": 2, "disagree": 0}, "on_each_pair's_order": {"agree": 0, "disagree": 0, "too_close_to_tell": 1}, "mean_difference": 0.03, "mean_absolute_difference_as_percent_of_the_mean_size": 0.0, "mean_absolute_difference_in_changes_between_members_as_percent_of_their_mean_size": null}, "PBEsol against r²SCAN": {"on_each_member's_sign": {"agree": 2, "disagree": 0}, "on_each_pair's_order": {"agree": 0, "disagree": 0, "too_close_to_tell": 1}, "mean_difference": 0.155, "mean_absolute_difference_as_percent_of_the_mean_size": 0.0, "mean_absolute_difference_in_changes_between_members_as_percent_of_their_mean_size": null}}}, {"quantity": "C 1s binding energy from the clean face's vacuum level, in eV", "methods_and_checks": ["Plane-wave PAW DFT in VASP 6.6.1, as the difference of total energies with and without a core hole, corrected on a surface for the hole's periodic images. Each functional takes the same structure, which r²SCAN+rVV10 in our DFT code relaxed, mostly from a learned potential's proposal. Each element's binding energies are tied to one measured line, so the functionals' agreement on their size shows little, and it's their changes between members that test them. The runs have a frozen core, and on our test molecules r²SCAN's 2p shifts of Al, Si, P and S were on average 6 to 7% larger than all-electron PySCF's, by up to 0.6 eV, and some metals' were off by as large a share or more. A small shift whose initial- and final-state parts nearly cancel can be off by a larger one. A member with unlike atoms of an element gives the sort that its note names. Unless the quantity names an element, that atom can be of another element from one member to the next, as the one that binds comes first. Outside metals each face has its own zero, its vacuum level, so a change of binding energy between faces includes that of their potentials, and spectra wouldn't show it as it stands. Members can differ in their site and coverage, and their own records have the known errors."], "members": [{"member": "Zr(NMe₂)₄", "note": "1s of C in C4H13N2OZr, bonded to 3 H and N; its own record has a doubt; its sort is unchecked against measurements. Its energy was slow to settle, as La₂O₃'s is without a hole too.", "r²SCAN": 289.17, "HSE06": 289.18, "PBEsol": 289.13}, {"member": "ZrCp(NMe₂)₃", "note": "1s of C in C7H12NOZr, bonded to 3 H and N; its own record has a doubt; its sort is unchecked against measurements. Its energy was slow to settle, as La₂O₃'s is without a hole too.", "r²SCAN": 289.18, "HSE06": 289.18, "PBEsol": 289.11}], "agreement": {"margin": 0.1, "all methods": {"on_each_member's_sign": {"agree": 2, "disagree": 0}, "on_each_pair's_order": {"agree": 0, "disagree": 0, "too_close_to_tell": 1}}, "HSE06 against r²SCAN": {"on_each_member's_sign": {"agree": 2, "disagree": 0}, "on_each_pair's_order": {"agree": 0, "disagree": 0, "too_close_to_tell": 1}, "mean_difference": 0.005, "mean_absolute_difference_as_percent_of_the_mean_size": 0.0, "mean_absolute_difference_in_changes_between_members_as_percent_of_their_mean_size": null}, "PBEsol against r²SCAN": {"on_each_member's_sign": {"agree": 2, "disagree": 0}, "on_each_pair's_order": {"agree": 0, "disagree": 0, "too_close_to_tell": 1}, "mean_difference": -0.055, "mean_absolute_difference_as_percent_of_the_mean_size": 0.0, "mean_absolute_difference_in_changes_between_members_as_percent_of_their_mean_size": null}}}, {"quantity": "shift from the substrate's own line, of a surface atom that the species has changed, in eV", "methods_and_checks": ["Plane-wave PAW DFT in VASP 6.6.1, as the difference of total energies with and without a core hole, corrected on a surface for the hole's periodic images. Each functional takes the same structure, which r²SCAN+rVV10 in our DFT code relaxed, mostly from a learned potential's proposal. Each element's binding energies are tied to one measured line, so the functionals' agreement on their size shows little, and it's their changes between members that test them. The runs have a frozen core, and on our test molecules r²SCAN's 2p shifts of Al, Si, P and S were on average 6 to 7% larger than all-electron PySCF's, by up to 0.6 eV, and some metals' were off by as large a share or more. A small shift whose initial- and final-state parts nearly cancel can be off by a larger one. A member with unlike atoms of an element gives the sort that its note names. Unless the quantity names an element, that atom can be of another element from one member to the next, as the one that binds comes first. Outside metals each face has its own zero, its vacuum level, so a change of binding energy between faces includes that of their potentials, and spectra wouldn't show it as it stands. Members can differ in their site and coverage, and their own records have the known errors."], "members": [{"member": "Zr(NMe₂)₄", "note": "1s of surface O bonded to 2 La, and to Zr of the species; its own record has a doubt; its sort is unchecked against measurements. Its energy was slow to settle, as La₂O₃'s is without a hole too.", "r²SCAN": 0.34, "HSE06": 0.35, "PBEsol": 0.27}, {"member": "ZrCp(NMe₂)₃", "note": "1s of surface O bonded to 3 La, and to Zr of the species; its own record has a doubt; its sort is unchecked against measurements. Its energy was slow to settle, as La₂O₃'s is without a hole too.", "r²SCAN": 0.21, "HSE06": 0.21, "PBEsol": 0.18}], "agreement": {"margin": 0.1, "all methods": {"on_each_member's_sign": {"agree": 2, "disagree": 0}, "on_each_pair's_order": {"agree": 0, "disagree": 0, "too_close_to_tell": 1}}, "HSE06 against r²SCAN": {"on_each_member's_sign": {"agree": 2, "disagree": 0}, "on_each_pair's_order": {"agree": 1, "disagree": 0}, "mean_difference": 0.005, "mean_absolute_difference_as_percent_of_the_mean_size": 1.8, "mean_absolute_difference_in_changes_between_members_as_percent_of_their_mean_size": 7.7}, "PBEsol against r²SCAN": {"on_each_member's_sign": {"agree": 2, "disagree": 0}, "on_each_pair's_order": {"agree": 0, "disagree": 0, "too_close_to_tell": 1}, "mean_difference": -0.05, "mean_absolute_difference_as_percent_of_the_mean_size": 18.2, "mean_absolute_difference_in_changes_between_members_as_percent_of_their_mean_size": 30.8}}}]}